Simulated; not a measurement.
{"formula": "Cs2Hg2UBr6", "space_group": "C2/m", "property": "relaxed structure and formation energy", "method": {"name": "r²SCAN+rVV10", "program": "dft", "known_error": "On compounds of Pa to Cm in our tests, with or without rVV10, it missed over 50 measured formation enthalpies by 0.07 to 0.08 eV per atom and 147 volumes by 2.2% on average. Its competing phases and elements may have used any of our builds. Put on one zero, their energies agreed within 0.13 meV per atom in nine of ten, but about one magnetic run in fifty ended in another state."}, "notes": ["The values with spin–orbit coupling rest on a further run, with no atom moved and the spins started along c. All the others leave it out. With Pa to Cm we haven't tested the coupling's effect on the formation energy against measurement, and it can differ much between functionals and between programs.", "The hull is built from a list of measured and predicted phases of these elements, in the same method. Most of those were relaxed by a learned potential and then loosely by DFT, which in a few left the potential's cell as it was.", "In our tests the cohesive energies of Th to Cm missed by up to 1 eV per atom.", "A label such as Br1 counts that element's sites, in the structure's order.", "Our list of phases has no other structure of this formula, so none was compared.", "A partly filled 5f shell has several states in r²SCAN, and a calculation can end in one that is up to 0.1 eV per atom above the lowest, with another gap and another ranking of the magnetic orders.", "The moments on uranium are the spins alone, without the orbital moment, which opposes the spin and is usually as large or larger. The real moments on uranium, and their order, may be quite different, or they may vanish.", "Uranium has no stable isotope, so this crystal is radioactive.", "r²SCAN+rVV10 can choose the wrong magnetic order, or give one to a crystal that really has none."], "caution": "Some of these results are doubtful; see the notes after them.", "values": {"formation_energy_eV_per_atom": -1.435, "energy_above_hull_meV_per_atom": 131, "cohesive_energy_eV_per_atom": 3.07, "band_gap_eV": 1.04, "gap_is_direct": true, "least_direct_gap_eV": 1.04, "density_g_per_cm3": 5.43, "volume_Å3_per_atom": 38.46, "magnetic_order": "ferromagnetic", "kind_of_order_is_decided_in_this_method": false, "net_moment_μB_per_formula_unit": 2.0, "formation_energy_with_spin_orbit_eV_per_atom": -1.423, "band_gap_with_spin_orbit_eV": 0.97, "dimensions_of_bonding": 3, "is_polar": false, "nearest_neighbours_Å": {"U–Br": 2.79, "Hg–Br": 3.42, "Cs–Br": 3.64}, "neighbours": {"Cs": "6 Br (2 at 3.64, 2 at 3.73 and 2 at 3.84 Å) and 4 Hg (2 at 3.95 and 2 at 4.09 Å) [2 more Br at 4.49 Å]", "Hg": "6 Br (2 at 3.42, 2 at 3.56 and 2 at 3.66 Å) and 4 Cs (2 at 3.95 and 2 at 4.09 Å)", "U": "6 Br at 2.79 Å [UBr₆ octahedron, angles 86 to 94°]", "Br1": "1 U at 2.79 Å, 2 Cs at 3.64 Å and 2 Hg at 3.66 Å", "Br2": "1 U at 2.79 Å, 2 Hg at 3.42 and 3.56 Å and 2 Cs at 3.73 and 3.84 Å"}, "lowest_mixture_of_other_formulas": [{"formula": "Cs2UBr6", "space_group": "Fm-3m", "share_of_atoms": 0.818, "formation_energy_eV_per_atom": -1.914}, {"formula": "Hg", "share_of_atoms": 0.182}], "energy_above_that_mixture_meV_per_atom": 131}, "structure": {"cell": {"a": 8.663, "b": 16.206, "c": 7.023, "beta": 120.89}, "sites": [["Cs", "4g", 0, 0.3254, 0], ["Hg", "4h", 0, 0.196, 0.5], ["U", "2a", 0, 0, 0], ["Br", "4i", 0.1922, 0, 0.7804], ["Br", "8j", 0.2391, 0.1218, 0.2717]], "relaxed_in": "r²SCAN+rVV10", "before_relaxation": {"source": "a calculated one from the Alexandria database", "space_group": "C2/m", "cell": {"a": 8.795, "b": 15.582, "c": 8.936, "beta": 114.71}, "sites": [["Cs", "4g", 0, 0.3317, 0], ["Hg", "4h", 0, 0.1949, 0.5], ["U", "2a", 0, 0, 0], ["Br", "4i", 0.1833, 0, 0.8076], ["Br", "8j", 0.2124, 0.1281, 0.1966]]}}, "notes_on_the_results": {"notes": ["DFT reaches this structure both by itself and after a learned potential has taken the relaxation's first steps. No distortion of lower symmetry was looked for, except any that an order of spins or orbitals brings, so the crystal may be unstable against one.", "A run with spin–orbit coupling can settle in several states, so it was started both afresh and from the saved density of a run without the coupling. The start from the density gives the values with the coupling, since it ended 35 meV per uranium atom below the fresh start, which had a gap of 0.81 eV. These starts can't rule out a still lower state. Each run that read the density was on the DFT code, and its time includes a repeat of the run that saved it.", "Another state ties with parallel spins, which are shown by convention.", "The crystal's relaxation moved far from the starting structure.", "Through its 6 Br, Hg shares edges with 3 Hg and 2 U, and corners with 2 U. Through its 6 Br, U shares edges with 4 Hg, and corners with 4 Hg. That count leaves out Cs.", "The crystal's strongest bonds, judged by their lengths, formed layers before its relaxation, and now form a three-dimensional network. A bond that joins them, Hg–Br, has shortened from 4.02 to 3.42 Å.", "The formation energy is relative to bcc Cs, solid Hg, α-U and solid Br₂.", "The magnetic order is undecided, since the lowest states are too close to rank with confidence. The spins lie 7.0 Å or more apart and hardly couple, so they would be paramagnetic at all but the lowest temperatures.", "The band gap is direct, at the zone-boundary point k = (0.5, 0.5, 0). Both edges of the gap belong to the majority spin. The conduction bands are as low at Γ, to within 0.01 eV. r²SCAN puts the filled 5f levels of uranium too high and the empty ones too low, so the real gap may be much wider than r²SCAN's, as it was by 1.5 to 2 eV in our tests of three dioxides. Here k is in the reciprocal axes of the conventional cell."]}, "run_times": {"relaxation_and_ground_state": ["The learned potential PET-OMat, first guess at the structure, which DFT may not use (11 atoms): 7 s on 4 vCPUs (AMD EPYC).", "r²SCAN+rVV10 single point, 11 runs (spin-polarised): from 12 s (11 atoms, 3×3×3 k-mesh) to 30 s (22 atoms, 32 k-points, light settings) on 16 vCPUs (Intel Xeon), summing to 3.0 min.", "r²SCAN+rVV10 single point, 5 runs (11 atoms): from 16 s (24 k-points, light settings) to 34 s (24 k-points, spin-polarised, light settings) on 4 vCPUs (Intel Xeon), summing to 2.4 min.", "r²SCAN+rVV10 relaxation, 6 runs (spin-polarised): from 73 s (11 atoms, 16 k-points, 2 steps) to 9.3 min (11 atoms, 3×3×3 k-mesh, 22 steps) on 16 vCPUs (Intel Xeon), summing to 22 min.", "r²SCAN+rVV10 single point with band energies, 3 runs (11 atoms, spin-polarised): from 16 s (16 k-points, bands at 13 k-points) to 43 s (96 k-points, bands at 67 k-points) on 16 vCPUs (Intel Xeon), summing to 93 s.", "r²SCAN+rVV10+SOC single point with band energies, 2 runs (11 atoms, 16 k-points): 25 s (bands at 13 k-points) and 26 s (with a search for the band edges over many further k-points) on 16 vCPUs (Intel Xeon).", "r²SCAN+rVV10+SOC single point with band energies (11 atoms, 16 k-points, bands at 13 k-points): 37 min on 4 vCPUs (Intel Xeon).", "Together these used 10 vCPU-hours."]}}